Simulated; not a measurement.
{"property": "binding of a point defect to a dislocation", "host": "GaSb", "host_structure": "zinc-blende", "dislocation": "30° Shockley partial", "burgers_vector": "1/6⟨112⟩, 2.50 Å long", "line": "⟨110⟩", "glide_plane": "{111}", "core": "Sb core", "form": "glide set, with its core atoms paired along the line", "defect": "N in place of Sb", "series": ["Substitutes for Sb, and its vacancy, at the 30° Shockley partial (Sb core) in GaSb, by defect", "N in place of Sb at the dislocations of GaSb, by dislocation"], "definition": "The defect's energy in the perfect crystal less that at its best place found at the core, each over the same cell without it, so that a positive value means attraction. The defect is defined by the atoms added and removed, and may take any shape. The main value has the Fermi level at the middle of each method's own gap, and on each side the charge that HSE06 makes stable there, among those found. The cores' own bands keep their filling.", "cell": "A periodic cell of 576 atoms, 17.3 Å long along the line, has two straight dislocations of opposite sign, joined by a ribbon of intrinsic stacking fault. Each lies 21 Å from the nearest other, and the cell was strained to cancel its mean stress, except along the line. The two cores are chemically unlike, and can carry opposite charges, which shifts each one's electrostatic potential. One dislocation takes the defect.", "method": "Plane-wave PAW DFT in our DFT code, at 0 K, with no vibrations or spin–orbit coupling. Every run has a cutoff of 330 eV (the middle of its fade, and below the program's default for many elements), with our DFT code's larger frozen core for Sb, and Gaussian smearing of 0.01 eV. r²SCAN relaxed the structures, at its own lattice. The values in HSE06 and a dielectric-dependent r²SCAN hybrid (6.4% exact exchange, which is 1/ε∞ in r²SCAN) are single points on those. Each supercell's energy follows our DFT code's search for lower electronic states, magnetic ones included. The reference is a perfect supercell of 576 atoms with the same length along the line. Forces are under 0.02 eV/Å, at the k-point (¼, ¼, ¼). Charged cells have Kumagai and Oba's correction, with r²SCAN's static permittivity (a mean of 16.8), and the two cells are aligned by the potential at the atoms farthest from the cores. A charge counts only where our own test finds its carriers bound to the defect, and not spread through the cell or along a core. A carrier that only a hybrid's own relaxation would trap is missed.", "search": "At the core the learned potential PET-MAD made 64 relaxations, from unlike sites and from random leaps. At each charge of the main search another learned potential relaxed 44 starts. DFT relaxed 18 structures: the lowest of those and some sites picked for their strain or bonding, and at other charges its own lowest and some with a bond opened. The perfect crystal was searched likewise, with 5 in DFT.", "known_errors": "This kind of calculation missed its small check against measurements. In Si, r²SCAN binds neutral O 44% and neutral B 90% more strongly than measured, and neutral Au 53% more weakly, though measurements average over sites. A weaker check of sites, mostly against images of nitride alloys, passed with 9 of 10: in eight cases in GaN, AlN and diamond (four from one experiment) r²SCAN puts the solute on the observed side of the core, as its size alone would, and in GaN it picks the dislocation that gathers more Al, but not the one that gathers more Mg. Binding energies in other hosts, and the charge levels, are unchecked. In 15 repeats, a cell with 1.8 times the atoms changed r²SCAN's binding by 0.025 eV (3%) on average, and by up to 0.08 eV (20%) for a charged dopant in GaAs. In 5, a longer line changed it by 0.016 eV (1%) on average. In 29 random cases, two searches from different seeds, one twice as wide and neither with exchanges of atoms, gave main values within 0.05 eV in 25. For a vacancy and an interstitial in SiC they differed by 0.6 and 0.7 eV (19 and 66%). In 6 cases the energy at some charge differed by over 0.1 eV, so the other charges and the levels are less sure. On 67 bindings in 14 semiconductors, r²SCAN in VASP differed by 0.024 eV (2%) on average, and at most by 0.18 eV (43%), for Cu in InP. That leaves out five in which VASP ended in another spin state, and those in which it gave no value. In 58 tests of r²SCAN, PBEsol and RPBE on small cells, these settings gave forces within 0.5% of those at 600 eV with the default cores.", "doubts": ["A charged defect's binding here includes the electrostatic potential of a charged line, which depends on the distance to the other core, and in a real crystal on its screening.", "Some of these results are doubtful; see the notes after them."], "charge": {"at_the_core": -2, "in_the_perfect_crystal": 0}, "binding_energy_eV": {"r²SCAN": 0.94, "HSE06": 0.94, "dielectric-dependent r²SCAN hybrid": 1.01}, "agreement": "All find attraction. They span 0.07 eV, or 7% of their mean size.", "by_charge": {"+2": {"r²SCAN at the core": "leaves holes in a band", "r²SCAN in the perfect crystal": "leaves holes in a band"}, "0": {"r²SCAN at the core": "4 Ga at 2.04–2.08 Å, 0.0 μB", "r²SCAN in the perfect crystal": "4 Ga at 2.08–2.09 Å, 0.0 μB", "binding_eV": {"r²SCAN": 0.69, "HSE06": 0.72}}, "−1": {"r²SCAN at the core": "4 Ga at 2.03–2.07 Å, 1.0 μB, and metastable, as freeing carriers to a band gains 0.43 eV", "r²SCAN in the perfect crystal": "4 Ga at 2.07–2.08 Å, 1.0 μB, and metastable, as freeing carriers to a band gains 0.19 eV"}, "−2": {"r²SCAN at the core": "3 Ga at 1.90–1.91 Å, 0.0 μB", "r²SCAN in the perfect crystal": "4 Ga at 2.06–2.07 Å, 0.0 μB, and metastable, as freeing carriers to a band gains 0.51 eV"}}, "charge_levels": {"about": "Transitions between the charges that count, in eV above the perfect crystal's valence edge, so with no shallow, hydrogen-like ones. HSE06 has only the charges that r²SCAN makes stable, or nearly so, in or near its gap, at the core or in the crystal. The core's are given only within the window in which the clean core stays neutral, as judged by the clean array's bands and by opening a bond to trap two carriers.", "r²SCAN": {"crystal's_gap": 0.42, "in_the_perfect_crystal": "none found", "window": [0.09, 0.36], "at_the_core": "none found", "binding_eV_with_the_Fermi_level_at_the_window's_ends": [0.7, 1.24]}, "HSE06": {"crystal's_gap": 0.78, "in_the_perfect_crystal": "none found", "window": [0.1, 0.65], "at_the_core": {"0/−2": 0.28}, "binding_eV_with_the_Fermi_level_at_the_window's_ends": [0.72, 1.46]}}, "by_place": {"about": "r²SCAN's binding at each unlike place that it relaxed, with the charge 0 there and in the perfect crystal. It leaves out 4 where the defect didn't hold that charge or the other dislocation changed, which may be lower.", "columns": ["x from the core's middle (Å)", "y", "the clean site's volume (% over the crystal's)", "nearest atoms", "binding (eV)"], "rows": [[1.1, -4.7, -4.3, "4 Ga at 2.04–2.08 Å", 0.69], [10.6, 9.7, 0.1, "4 Ga at 2.08–2.10 Å", -0.01, "between the dislocations"]]}, "structures_in_r²SCAN": {"about": "Of the main states. Atoms are given in Å from the guest, with z along the line, and at the core y normal to {111}. The crystal's nearest neighbours are 2.66 Å apart. A Löwdin charge depends on its basis, and suits only a comparison of the two places.", "clean_core": {"period_ang": 8.67, "in_8.67_ang_of_line": {"rings_of_3_4_5_or_7_atoms": {"5": 3}, "atoms_without_their_four_usual_neighbours": {"Sb bonded to 3 Ga and 1 Sb": 2}}, "shortest_and_longest_bonds_ang": {"Ga–Sb": [2.61, 2.76], "Sb–Sb": [2.93, 2.93]}, "least_and_greatest_bond_angle_deg": [92, 123]}, "at_the_core": {"ang_from_the_core's_middle": 1.2, "side": "the extra half-plane's (compressed)", "clean_site's_Voronoi_volume_percent_over_the_crystal's": 8.7, "clean_site's_neighbours": {"Ga": 3, "Sb": 1}, "electron's_potential_energy_at_the_clean_site_over_the_far_atoms'_eV": -0.37, "nearest_atoms": "3 Ga at 1.90–1.91 Å", "ang_off_its_site": 0.71, "host_atoms_that_moved_over_0.3_bonds": 2, "Lowdin_charge_e": -0.79, "moment_added_to_the_cell_muB": 0.0, "charge_correction_eV": 0.15, "atoms": ["N 0.00 0.00 0.00", "Ga -1.66 0.87 0.31", "Ga 1.67 0.86 -0.32", "Ga -0.03 -1.91 0.00", "Sb 3.33 0.21 1.78", "Sb -3.34 0.21 -1.77", "Sb 1.13 -3.18 2.10", "Sb 1.14 -3.15 -2.16", "Sb -2.41 -3.21 0.20", "Sb -1.80 3.61 0.83", "Sb 1.87 3.57 -0.86", "Sb -3.32 0.25 2.46", "Sb 3.35 0.25 -2.47", "Ga -2.12 1.09 -3.96", "Ga 2.21 1.09 4.04", "Ga 3.64 -2.41 1.95"]}, "in_the_perfect_crystal": {"nearest_atoms": "4 Ga at 2.08–2.09 Å", "ang_off_its_site": 0.0, "host_atoms_that_moved_over_0.3_bonds": 0, "Lowdin_charge_e": -0.69, "moment_added_to_the_cell_muB": 0.0, "relaxation_volume_from_the_cell's_pressure_ang3": -47.6, "atoms": ["N 0.00 0.00 0.00", "Ga 0.00 -2.08 0.00", "Ga 1.96 0.69 0.00", "Ga -0.98 0.69 1.71", "Ga -0.98 0.69 -1.71", "Sb 1.20 -3.40 2.09", "Sb 1.20 -3.40 -2.09", "Sb 3.60 0.00 -2.09", "Sb 3.60 0.00 2.09", "Sb -1.20 3.40 2.08", "Sb 2.40 3.40 0.00", "Sb -1.20 3.40 -2.08", "Sb -2.41 -3.40 0.00", "Sb -3.61 0.00 -2.08", "Sb -3.61 0.00 2.08", "Sb 0.00 0.00 4.19", "Sb 0.00 0.00 -4.19"]}}, "notes_on_the_results": {"doubts": ["Our DFT code warned of gap_may_close in HSE06 and the dielectric-dependent r²SCAN hybrid."]}, "run_times": ["r²SCAN relaxation of the host alone in the dipole's cell, with a search for lower electronic states, in our DFT code (576 atoms): 65 s on one H100.", "a search of a defect's sites and shapes, with the learned potential PET-MAD, 2 runs (576 atoms): 144 to 166 s each on 16 vCPUs (Intel Xeon).", "r²SCAN relaxation of the defect in the dipole's cell, with a search for lower electronic states, in our DFT code, 18 runs (576 atoms): 64 to 136 s each on one H100.", "relaxations with a learned potential, and not DFT, 8 runs (576 atoms): 4 to 9 s each on one shared H100.", "r²SCAN relaxation of the host after the guest has left, in the dipole's cell, with a search for lower electronic states, in our DFT code, 4 runs (576 atoms): 68 to 82 s each on one H100.", "HSE06 single point of the defect in the dipole's cell, with a search for lower electronic states, in our DFT code, 2 runs (576 atoms): 144 to 158 s each on one H100.", "HSE06 single point of the host alone in the dipole's cell, with a search for lower electronic states, in our DFT code (576 atoms): 136 s on one H100.", "r²SCAN relaxation of carriers that the clean core traps, in the dipole's cell, with a search for lower electronic states, in our DFT code, 2 runs (576 atoms): 65 to 72 s each on one H100.", "HSE06 single point of carriers that the clean core traps, in the dipole's cell, with a search for lower electronic states, in our DFT code (576 atoms): 144 s on one H100.", "dielectric-dependent r²SCAN hybrid single point of the defect in the dipole's cell, with a search for lower electronic states, in our DFT code (576 atoms): 179 s on one H100.", "dielectric-dependent r²SCAN hybrid single point of the host alone in the dipole's cell, with a search for lower electronic states, in our DFT code (576 atoms): 178 s on one H100.", "r²SCAN relaxation of the host alone in the perfect supercell, with a search for lower electronic states, in our DFT code (576 atoms): 57 s on one H100.", "r²SCAN relaxation of the defect in the perfect supercell, with a search for lower electronic states, in our DFT code, 5 runs (576 atoms): 61 to 97 s each on one H100.", "HSE06 single point of the defect in the perfect supercell, with a search for lower electronic states, in our DFT code, 3 runs (576 atoms): 148 to 152 s each on one H100.", "HSE06 single point of the host alone in the perfect supercell, with a search for lower electronic states, in our DFT code (576 atoms): 136 s on one H100.", "dielectric-dependent r²SCAN hybrid single point of the defect in the perfect supercell, with a search for lower electronic states, in our DFT code (576 atoms): 177 s on one H100.", "dielectric-dependent r²SCAN hybrid single point of the host alone in the perfect supercell, with a search for lower electronic states, in our DFT code (576 atoms): 161 s on one H100."]}